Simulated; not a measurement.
{"formula": "ScWO4", "space_group": "Cmmm", "property": "Bader charges", "method": {"name": "r²SCAN+U (U = 3 eV on W), with Bader's analysis of the density", "program": "our DFT code", "known_error": "In our tests on over 100 crystals, our DFT code's and VASP's mean charges of an element differed by 0.01 e in the median, and by about 0.3 e at most, in perchlorates, where our DFT code's match a calculation with all the electrons."}, "notes": ["A Bader charge is not an oxidation state: in a salt it's usually smaller, and in an alloy it also counts how the atoms share the space.", "Our own script averages the atoms' charges, and gives any maximum of the density on a bond between two like atoms of a non-metal or metalloid to those atoms.", "The values leave out spin–orbit coupling.", "The remaining notes are on the crystal's structure and ground state.", "The gap in r²SCAN+U may be too narrow, but a U on Mo or W can also open a gap in a crystal that is really a metal.", "The magnetic orders were compared without spin–orbit coupling, which is strong on W, and can change which is lowest.", "r²SCAN+U can choose the wrong magnetic order, or give one to a crystal that really has none.", "A U can give moments to a compound with one d electron that really has none, as it does the metal SrVO₃, and VO₂, whose ions really pair."], "caution": "The crystal's structure or ground state is in some doubt; see the notes after the results.", "structure": {"cell": {"a": 6.546, "b": 6.709, "c": 3.197}, "sites": [["Sc", "2a", 0, 0, 0], ["W", "2c", 0.5, 0, 0.5], ["O", "4h", 0.2096, 0, 0.5], ["O", "4i", 0, 0.3135, 0]], "relaxed_in": "r²SCAN+U (U = 3 eV on W)", "starting_structure": "a calculated one, made by putting other elements into a structure from the Materials Project or the Crystallography Open Database and relaxing it with the learned potential PET-OMat"}, "values": {"mean_charges_e": {"Sc": 2.16, "W": 2.91, "O": -1.27}, "mean_basin_volumes_Å3": {"Sc": 8.3, "W": 10.0, "O": 13.0}}, "ground_state": {"method": "r²SCAN+U", "program": "our DFT code", "energy_above_hull_meV_per_atom": 0, "magnetic_order": "antiferromagnetic"}, "notes_on_the_results": {"notes": ["The remaining notes are on the crystal's structure and ground state.", "A U works against bonds between atoms of Mo or W, and favours moments in their place: in our tests with r²SCAN, it removed the pairs of MoO₂'s measured structure, and took the real La₂Mo₂O₇ from 9 to 67 meV per atom above the hull. Here such atoms have moments and lie near enough to bond, so those moments, the structure and any gap may be false, and the crystal may seem more stable than it is."]}, "run_times": {"this_property": ["Our DFT code, r²SCAN+U single point with Bader charges (24 atoms, 128 k-points, spin-polarised): 21 s on 16 vCPUs (AMD EPYC)."]}}